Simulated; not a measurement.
{"series": "Loss of a proton from Fe(II) with 1 × citrate, at a net charge of q", "what_changes": "the net charge q, by protons", "about": "These values are gathered from the members' own records, and the series may have further members that aren't given here. A pair of members is compared in the methods that have both. The methods disagree on it if two put it in opposite orders, each by more than any stated margin, and it's otherwise too close to tell if one is within that margin. Signs are counted likewise. A percentage is null where the mean size is within the margin. Agreement between methods doesn't show that they're right.", "quantities": [{"quantity": "pKa, with 12 outer waters", "methods_and_checks": ["Single points in def2-TZVPD and SMD water, with any CCSD(T) in a local approximation (DLPNO) and near its basis limit, on B3LYP-D4's structures and vibrations of the lowest forms that a learned potential proposed, at 25 °C. Any CCSD(T) has ωB97M-V's outer waters. All methods share their arrangements, which scatter by about 6 kJ/mol a solute, so small differences between members may be chance. Against 183 pKa values of complexes and oxoacids that were measured, or follow from measured constants, ωB97M-V's values with 12 outer waters were 1.6 powers of ten off on average (26% of their mean size), with a mean error of −0.3. The other methods' average misses were: PBE0-D3(BJ) 2.2, r²SCAN-D4 2.6, CCSD(T) 2.1 (on 81). Between like-charged cases that differ only in the ion or the ligand, the 1548 changes were off by 55% of their measured mean size, and 90% of the 1221 of a power of ten or more had the right sign. Within one oxidation state, the 563 changes were off by 80% of their measured mean size, and 85% of the 362 of a power of ten or more had the right sign. The check of ωB97M-V, whose marks were 2 powers of ten, 50% and 85%, was missed. "], "members": [{"member": "q = 0", "note": "[Fe(C₆H₆O₇)(H₂O)₃] ⇌ [Fe(C₆H₅O₇)(H₂O)₃]⁻ + H⁺.", "ωB97M-V": 2.2, "PBE0-D3(BJ)": 1.2, "r²SCAN-D4": 1.0}, {"member": "q = −1", "note": "[Fe(C₆H₅O₇)(H₂O)₃]⁻ ⇌ [Fe(C₆H₅O₇)(OH)(H₂O)₂]²⁻ + H⁺.", "ωB97M-V": 10.2, "PBE0-D3(BJ)": 9.9, "r²SCAN-D4": 8.2}], "agreement": {"margin": 0.5, "all methods": {"on_each_member's_sign": {"agree": 2, "disagree": 0}, "on_each_pair's_order": {"agree": 1, "disagree": 0}}, "PBE0-D3(BJ) against ωB97M-V": {"on_each_member's_sign": {"agree": 2, "disagree": 0}, "on_each_pair's_order": {"agree": 1, "disagree": 0}, "mean_difference": -0.65, "mean_absolute_difference_as_percent_of_the_mean_size": 10.5, "mean_absolute_difference_in_changes_between_members_as_percent_of_their_mean_size": 8.8}, "r²SCAN-D4 against ωB97M-V": {"on_each_member's_sign": {"agree": 2, "disagree": 0}, "on_each_pair's_order": {"agree": 1, "disagree": 0}, "mean_difference": -1.6, "mean_absolute_difference_as_percent_of_the_mean_size": 25.8, "mean_absolute_difference_in_changes_between_members_as_percent_of_their_mean_size": 10.0}}}, {"quantity": "pKa, with no outer waters", "methods_and_checks": ["Single points in def2-TZVPD and SMD water, with any CCSD(T) in a local approximation (DLPNO) and near its basis limit, on B3LYP-D4's structures and vibrations of the lowest forms that a learned potential proposed, at 25 °C. Each species' form was chosen by ωB97M-V, allowing for outer waters, and so needn't be its lowest without them, or in another method. Against 184 pKa values of complexes and oxoacids that were measured, or follow from measured constants, ωB97M-V's values with no outer waters were 3.7 powers of ten off on average (61% of their mean size), with a mean error of −1.6. The other methods' average misses were: PBE0-D3(BJ) 3.7, r²SCAN-D4 3.6, LC-ωPBE-D3(BJ) 3.8, CCSD(T) 4.3 (on 98). Between like-charged cases that differ only in the ion or the ligand, the 1583 changes were off by 91% of their measured mean size, and 87% of the 1256 of a power of ten or more had the right sign. Within one oxidation state, the 564 changes were off by 118% of their measured mean size, and 85% of the 363 of a power of ten or more had the right sign. The check of ωB97M-V, whose marks were 2 powers of ten, 50% and 85%, was missed. "], "members": [{"member": "q = 0", "note": "[Fe(C₆H₆O₇)(H₂O)₃] ⇌ [Fe(C₆H₅O₇)(H₂O)₃]⁻ + H⁺.", "ωB97M-V": 2.7, "PBE0-D3(BJ)": 5.6, "r²SCAN-D4": 4.3, "LC-ωPBE-D3(BJ)": 5.4}, {"member": "q = −1", "note": "[Fe(C₆H₅O₇)(H₂O)₃]⁻ ⇌ [Fe(C₆H₅O₇)(OH)(H₂O)₂]²⁻ + H⁺.", "ωB97M-V": 9.7, "PBE0-D3(BJ)": 12.8, "r²SCAN-D4": 11.0, "LC-ωPBE-D3(BJ)": 12.7}], "agreement": {"margin": 0.5, "all methods": {"on_each_member's_sign": {"agree": 2, "disagree": 0}, "on_each_pair's_order": {"agree": 1, "disagree": 0}}, "PBE0-D3(BJ) against ωB97M-V": {"on_each_member's_sign": {"agree": 2, "disagree": 0}, "on_each_pair's_order": {"agree": 1, "disagree": 0}, "mean_difference": 3.0, "mean_absolute_difference_as_percent_of_the_mean_size": 48.4, "mean_absolute_difference_in_changes_between_members_as_percent_of_their_mean_size": 2.9}, "r²SCAN-D4 against ωB97M-V": {"on_each_member's_sign": {"agree": 2, "disagree": 0}, "on_each_pair's_order": {"agree": 1, "disagree": 0}, "mean_difference": 1.45, "mean_absolute_difference_as_percent_of_the_mean_size": 23.4, "mean_absolute_difference_in_changes_between_members_as_percent_of_their_mean_size": 4.3}, "LC-ωPBE-D3(BJ) against ωB97M-V": {"on_each_member's_sign": {"agree": 2, "disagree": 0}, "on_each_pair's_order": {"agree": 1, "disagree": 0}, "mean_difference": 2.85, "mean_absolute_difference_as_percent_of_the_mean_size": 46.0, "mean_absolute_difference_in_changes_between_members_as_percent_of_their_mean_size": 4.3}}}]}